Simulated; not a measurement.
{"formula": "KNaBe2F6", "space_group": "C2/c", "property": "orbital make-up of the electronic states", "method": {"name": "r²SCAN, with Löwdin's projections of the states", "program": "our DFT code", "known_error": "In our tests on 61 crystals, our DFT code and VASP agreed within 0.05 eV on a centre and 1 point on a share nine times in ten, but another choice of orbitals often changes a share by 10 to 60% of itself, and typically moves a centre by 0.1 eV, or by 0.3 for an early metal's d and 0.7 for a metal's p."}, "notes": ["Our DFT code projects the states on free atoms' orbitals, made orthogonal by Löwdin's method, and our own script averages over energy, so counts and shares are approximate.", "A shell's centre is the mean energy of the middle 80% of its filled states, over all its element's atoms, and its marks are the means around their 10% and 90% points. Its count includes its share of the bonds, so a formally empty shell has one too.", "What a shell has below the lowest energy that is counted, as in the 2s bands of N, O and F, is left out, so its count can be short.", "Energies are from the valence-band top, and states are counted down to −12 eV, or −17 for K 3p. A shell may have gaps between its marks, so its centre is a mean and needn't be a level. Weight in a distant band can pull a mark far out, and the centre too.", "The shares of the highest filled and the lowest empty state are means over any states that are degenerate with them. Those within 0.3 eV can differ, since a flatter band nearby can outweigh that state.", "The remaining notes are on the crystal's structure and ground state.", "The gap of a halide in r²SCAN is typically 25 to 35% too narrow, by our tests."], "caution": "Some of these results are doubtful; see the notes after them.", "structure": {"cell": {"a": 9.879, "b": 9.852, "c": 5.098, "beta": 99.9}, "sites": [["K", "4e", 0, 0.1894, 0.25], ["Na", "4e", 0, 0.6024, 0.25], ["Be", "8f", 0.2177, 0.0842, 0.786], ["F", "8f", 0.1271, 0.419, 0.1632], ["F", "8f", 0.1494, 0.2206, 0.734], ["F", "8f", 0.1622, 0.0107, 0.0288]], "relaxed_in": "r²SCAN", "starting_structure": "a calculated one from the Alexandria database"}, "values": {"filled_shells": {"K 3p": {"electrons_per_atom": 6.0, "centre_eV": -9.1, "lower_mark_eV": -9.1, "upper_mark_eV": -9.1}, "F 2p": {"electrons_per_atom": 5.7, "centre_eV": -1.5, "lower_mark_eV": -3.6, "upper_mark_eV": -0.2}}, "shares_within_0.3_eV_of_the_valence_band_top_percent": {"F 2p": 99, "the rest": 1}, "shares_within_0.3_eV_of_the_conduction_band_bottom_percent": {"F 2p": 1, "the rest": 99}, "shares_of_the_highest_filled_state_percent": {"F 2p": 99, "the rest": 1}, "shares_of_the_lowest_empty_state_percent": {"the rest": 100}}, "ground_state": {"method": "r²SCAN", "program": "our DFT code", "energy_above_hull_meV_per_atom": 0, "magnetic_order": "none"}, "notes_on_the_results": {"notes": ["The highest energy at which K 3p holds most of the states is −9.04 eV, and the next band begins 4.00 eV above that.", "The rest of the states lies in shells that aren't named, such as most elements' outer s, or in no orbital, as between the atoms. At the conduction-band bottom it is so large that the named shells are a poor description. Most metals' empty p shells aren't projected on, so their neighbours' counts and shares take in part of that weight."]}, "run_times": {"this_property": ["Our DFT code, r²SCAN single point with density of states (20 atoms, 80 k-points, 704-point k-mesh for the density of states): 22 s on 16 vCPUs (AMD EPYC)."]}}